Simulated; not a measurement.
{"formula": "InGaThBr6", "space_group": "P-31c", "property": "spin–orbit splittings at the band edges", "method": {"name": "r²SCAN with spin–orbit coupling", "program": "dft", "known_error": "In our tests on 11 semiconductors with no atom heavier than tellurium, r²SCAN's split-off energies were typically 5% under the measured ones (in Carrier and Wei, arXiv:cond-mat/0403409), while its gaps are usually too narrow, and its spin splittings have had only one test against measurement (Sakano et al., arXiv:1205.3005)."}, "notes": ["The bands, and so the gap, were made self-consistent with spin–orbit coupling, with no atom moved.", "The crystal has an inversion, which with time reversal keeps every level twofold, so no band's spins are split.", "The remaining notes are on the crystal's structure and ground state.", "The gap of a halide in r²SCAN+rVV10 is typically 25 to 35% too narrow, by our tests.", "With spin–orbit coupling a gap in r²SCAN+rVV10 is usually too narrow, so it needn't be nearer the real one than the gap without."], "structure": {"cell": {"a": 7.721, "c": 13.042}, "sites": [["In", "2b", 0, 0, 0], ["Ga", "2c", "1/3", "2/3", 0.25], ["Th", "2d", "2/3", "1/3", 0.25], ["Br", "12i", 0.0216, 0.3719, 0.6263]], "relaxed_in": "r²SCAN+rVV10", "starting_structure": "a calculated one from the Alexandria database"}, "values": {"r²SCAN_gap_without_the_coupling_eV": 2.93, "r²SCAN_gap_with_the_coupling_eV": 2.81, "valence_top_at": "Γ", "conduction_bottom_at": "Γ", "valence_spin_splitting_meV": 0, "valence_spin_splitting_coefficient_α_eV_Å": 0, "conduction_spin_splitting_meV": 0, "conduction_spin_splitting_coefficient_α_eV_Å": 0}, "ground_state": {"method": "r²SCAN+rVV10", "program": "dft", "energy_above_hull_meV_per_atom": 84, "magnetic_order": "none"}, "notes_on_the_results": {"notes": ["Without the coupling, neither edge is a threefold level that lies clear of the other bands, so no split-off energy is given."]}, "run_times": {"this_property": ["r²SCAN single point, 2 runs (18 atoms): 13 s (18 k-points) and 21 s (75 k-points) on 4 vCPUs (Intel Xeon).", "r²SCAN single point with band energies (18 atoms, 18 k-points, bands at 32 k-points): 9 s on 16 vCPUs (AMD EPYC).", "r²SCAN single point with band energies (18 atoms, 18 k-points, bands at 3 k-points): 14 s on 4 vCPUs (Intel Xeon).", "r²SCAN+SOC single point with band energies (18 atoms, 18 k-points, with a search for the band edges over many further k-points): 10 s on 16 vCPUs (AMD EPYC).", "Together these used 8.3 vCPU-minutes."]}}